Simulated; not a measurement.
{"formula": "LiTa3O8", "space_group": "P2_1/c", "property": "electronic permittivity and Born charges", "method": {"name": "HSE06 perturbation theory, with the ions held, on the structure from r²SCAN", "program": "dft", "known_error": "In our tests of HSE06 on 19 crystals without moments, the electronic permittivity was typically 2% from the measured one, and at worst 35% too low."}, "notes": ["Those differ slightly, which adds to the error of any difference between the runs, and can by itself fail a check.", "The indices and the reflectance, at normal incidence, hold well below the gap and above the vibrations, and the polarisability is by Clausius and Mossotti's relation. A single permittivity is a mean over directions, and the single index and the reflectance follow from the mean electronic permittivity. The principal indices are listed lowest first, and the birefringence is their spread.", "Tensors have x along a and y in the plane of a and b, and a Born tensor is that of the atom at its site's listed position, with a row for each direction of the field. An element's sites are numbered in the structure's order.", "The structure's stability wasn't tested in HSE06.", "The values leave out spin–orbit coupling.", "The remaining notes are on the crystal's structure and ground state.", "In a wide-gap oxide of Ti, V, Nb, Ta, Mo or W, the gap in r²SCAN is typically 0 to 15% below the measured edge of absorption, by our tests."], "caution": "Some of these results are doubtful; see the notes after them.", "values": {"electronic_permittivity": 4.4, "refractive_index": 2.1, "principal_refractive_indices": [2.067, 2.092, 2.13], "birefringence": 0.063, "reflectance_below_the_gap": 0.125, "electronic_polarisability_Å3_per_formula_unit": 17.4, "electronic_permittivity_tensor": [[4.33, 0, -0.05], [0, 4.54, 0], [-0.05, 0, 4.32]], "born_charges_e": [{"site": "Li", "mean": 1.31, "tensor": [[1.27, 0, -0.11], [0.04, 1.3, -0.04], [-0.1, 0, 1.37]]}, {"site": "Ta1", "mean": 6.17, "tensor": [[6.11, -1.06, 0.99], [0.63, 6.8, 0.64], [-0.04, -0.18, 5.6]]}, {"site": "Ta2", "mean": 6.29, "tensor": [[5.88, -0.45, -0.14], [1.21, 6.99, 0.44], [0.64, -1.16, 5.99]]}, {"site": "Ta3", "mean": 7.35, "tensor": [[7.4, -0.02, -1.0], [-0.36, 7.12, -0.09], [-0.76, 0.16, 7.53]]}, {"site": "O1", "mean": -2.46, "tensor": [[-2.26, 0.73, -0.37], [0.88, -3.48, 1.22], [-0.22, 0.99, -1.65]]}, {"site": "O2", "mean": -2.58, "tensor": [[-1.36, -0.49, -0.31], [-0.7, -2.86, 1.04], [0, 0.93, -3.53]]}, {"site": "O3", "mean": -2.43, "tensor": [[-1.88, 1.22, -0.43], [1.24, -3.26, 0.55], [-0.44, 0.51, -2.14]]}, {"site": "O4", "mean": -2.68, "tensor": [[-5.33, 0.44, 0], [0.32, -1.52, -0.18], [0.3, -0.11, -1.2]]}, {"site": "O5", "mean": -2.74, "tensor": [[-3.78, -1.01, 0.43], [-0.96, -2.99, 0.77], [0.32, 0.62, -1.45]]}, {"site": "O6", "mean": -2.73, "tensor": [[-1.29, 0.02, -0.38], [-0.14, -1.62, 0.14], [-0.79, 0.43, -5.27]]}, {"site": "O7", "mean": -2.8, "tensor": [[-1.63, 0.59, 0.39], [0.6, -3.3, -1.86], [0.48, -1.94, -3.45]]}, {"site": "O8", "mean": -2.7, "tensor": [[-3.13, 1.76, 0.93], [1.62, -3.18, -1.05], [0.62, -1.08, -1.8]]}]}, "structure": {"cell": {"a": 7.463, "b": 5.045, "c": 15.269, "beta": 107.26}, "sites": [["Li", "4e", 0.237, 0.2438, 0.0786], ["Ta", "4e", 0.0105, 0.7405, 0.1627], ["Ta", "4e", 0.2517, 0.7431, 0.4225], ["Ta", "4e", 0.498, 0.7387, 0.1666], ["O", "4e", 0.0005, 0.0634, 0.0983], ["O", "4e", 0.0854, 0.5882, 0.7844], ["O", "4e", 0.1477, 0.0652, 0.4513], ["O", "4e", 0.2345, 0.6003, 0.1545], ["O", "4e", 0.2769, 0.085, 0.8455], ["O", "4e", 0.3544, 0.6059, 0.5392], ["O", "4e", 0.4182, 0.0669, 0.2182], ["O", "4e", 0.4605, 0.5785, 0.8985]], "relaxed_in": "r²SCAN", "starting_structure": "a calculated one from the Materials Cloud three-dimensional crystals database, as copied in the data set Massive Atomic Diversity"}, "ground_state": {"method": "r²SCAN", "program": "dft", "energy_above_hull_meV_per_atom": 0, "magnetic_order": "none"}, "notes_on_the_results": {"notes": ["The field's k-mesh was a little too coarse. So HSE06's response is corrected by two thirds of the change that r²SCAN shows from that mesh to a converged one, since HSE06's electronic permittivity changed by about that share in our tests. Uncorrected, the mean electronic permittivity is 4.37."]}, "run_times": {"this_property": ["HSE06 single point (48 atoms, 6 k-points): 24 s on 16 vCPUs (AMD EPYC).", "HSE06 DFPT permittivity and Born charges with their ground state (48 atoms, 6 k-points): 20 min on 16 vCPUs (AMD EPYC).", "r²SCAN DFPT permittivity and Born charges with their ground state (48 atoms, 6 k-points): 2.5 min on 16 vCPUs (AMD EPYC).", "r²SCAN DFPT permittivity and Born charges with their ground state (48 atoms, 18 k-points, further k-points of its own for the field's response): 46 s on 16 vCPUs (AMD EPYC).", "Together these used 6.4 vCPU-hours."]}}